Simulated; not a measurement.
{"formula": "La2MgCu3Ge4", "space_group": "P-4m2", "property": "relaxed structure and formation energy", "method": {"name": "r²SCAN", "program": "dft", "known_error": "On alloys and other crystals with few anions or none in our tests, it missed measured formation enthalpies by 0.05 eV per atom and volumes by 1.5% on average. Its competing phases and elements may have used any of our builds. Put on one zero, their energies agreed within 0.13 meV per atom in nine of ten, but about one magnetic run in fifty ended in another state."}, "notes": ["A learned potential took the relaxation's first steps, and DFT finished it. No distortion of lower symmetry was looked for, except any that an order of spins or orbitals brings, so the crystal may be unstable against one.", "The hull is built from a list of measured and predicted phases of these elements, in the same method. Most of those were relaxed by a learned potential and then loosely by DFT, which in a few left the potential's cell as it was.", "In our tests the cohesive energies of 22 transition metals missed by 0.4 eV per atom on average, and a compound carries its elements' errors in proportion.", "The states at the Fermi level are averaged over about 0.1 eV.", "A label such as Cu1 counts that element's sites, in the structure's order.", "The formation energy is relative to double hcp La, hcp Mg, fcc Cu and diamond Ge.", "Our list of phases has no other structure of this formula, so none was compared."], "structure": {"cell": {"a": 4.281, "c": 10.405}, "sites": [["La", "2g", 0, 0.5, 0.2607], ["Mg", "1a", 0, 0, 0], ["Cu", "1b", 0.5, 0.5, 0], ["Cu", "2g", 0, 0.5, 0.6203], ["Ge", "1c", 0.5, 0.5, 0.5], ["Ge", "1d", 0, 0, 0.5], ["Ge", "2g", 0, 0.5, 0.854]], "relaxed_in": "r²SCAN", "before_relaxation": {"source": "a calculated one from the Alexandria database", "space_group": "P-4m2", "cell": {"a": 4.31, "c": 10.457}, "sites": [["La", "2g", 0, 0.5, 0.2608], ["Mg", "1a", 0, 0, 0], ["Cu", "1b", 0.5, 0.5, 0], ["Cu", "2g", 0, 0.5, 0.6215], ["Ge", "1c", 0.5, 0.5, 0.5], ["Ge", "1d", 0, 0, 0.5], ["Ge", "2g", 0, 0.5, 0.8538]]}}, "values": {"formation_energy_eV_per_atom": -0.581, "energy_above_hull_meV_per_atom": 32, "cohesive_energy_eV_per_atom": 4.26, "band_gap_eV": 0.0, "states_at_fermi_level_per_eV_per_atom": 0.3, "unenhanced_sommerfeld_coefficient_mJ_per_K2_per_mol_of_atoms": 0.7, "density_g_per_cm3": 6.82, "volume_Å3_per_atom": 19.07, "magnetic_order": "none", "dimensions_of_bonding": 3, "is_polar": false, "nearest_neighbours_Å": {"Cu–Ge": 2.43, "Mg–Ge": 2.62, "La–Ge": 3.25}, "neighbours": {"La": "8 Ge (4 at 3.25 and 4 at 3.28 Å), 6 Cu (4 at 3.27 and 2 at 3.46 Å) and 2 Mg at 3.46 Å", "Mg": "4 Ge at 2.62 Å, 4 Cu at 3.03 Å and 4 La at 3.46 Å", "Cu1": "4 Ge at 2.62 Å, 4 Mg at 3.03 Å and 4 La at 3.46 Å", "Cu2": "5 Ge (1 at 2.43 and 4 at 2.48 Å) and 4 La at 3.27 Å", "Ge1 and Ge2": "4 Cu at 2.48 Å, 4 Ge at 3.03 Å and 4 La at 3.28 Å", "Ge3": "3 Cu (1 at 2.43 and 2 at 2.62 Å), 2 Mg at 2.62 Å and 4 La at 3.25 Å"}, "shortest_distances_of_other_pairs_Å": {"Cu–Cu": 3.93}, "lowest_mixture_of_other_formulas": [{"formula": "LaCu2Ge2", "space_group": "I4/mmm", "share_of_atoms": 0.727, "formation_energy_eV_per_atom": -0.601, "structure_is_from": "the Materials Project"}, {"formula": "La4Mg5Ge6", "space_group": "Cmc2_1", "share_of_atoms": 0.136, "formation_energy_eV_per_atom": -0.749}, {"formula": "Mg2Ge", "space_group": "Fm-3m", "share_of_atoms": 0.082, "formation_energy_eV_per_atom": -0.351, "structure_is_from": "the Materials Project"}, {"formula": "La2CuGe3", "space_group": "Fmmm", "share_of_atoms": 0.054, "formation_energy_eV_per_atom": -0.825, "structure_is_from": "Alexandria"}], "energy_above_that_mixture_meV_per_atom": 32}, "notes_on_the_results": {"notes": ["No lower state came from starting with parallel spins."]}, "run_times": {"relaxation_and_ground_state": ["The learned potential PET-MAD, first guess at the structure, which DFT may not use (10 atoms): 10 s on 4 vCPUs (Intel Xeon).", "r²SCAN single point, 5 runs (10 atoms): from 12 s (192 k-points, light settings) to 37 s (192 k-points, spin-polarised, light settings) on 4 vCPUs, summing to 1.9 min.", "r²SCAN relaxation (10 atoms, 196 k-points, 5 steps): 25 s on 4 vCPUs (AMD EPYC).", "r²SCAN single point with band energies (10 atoms, 256 k-points, bands at 126 k-points): 15 s on 16 vCPUs (AMD EPYC).", "Together these used 14 vCPU-minutes."]}}